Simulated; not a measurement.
{"formula": "Na3PS4", "space_group": "P-42_1c", "property": "the optical frequencies, with the atoms that move in each", "method": {"name": "lattice dynamics at Γ, starting from the crystal as relaxed in B3LYP", "program": "our DFT code", "run_in": "B3LYP", "as_run": ["Our DFT code calculated the vibrations at Γ by perturbation theory in B3LYP, for the relaxed crystal. The force constants come from a coarser k-mesh than usual, and are corrected by the change that r²SCAN shows between the two."], "in_general": "The harmonic frequencies at the zone centre of the primitive cell are calculated in the ground state's own method and magnetic order, for a metal or an insulator. They leave out the longitudinal shift, anharmonicity and the rest of the zone, so they can't show that a crystal is stable. Against 15 or more crystals' measurements, r²SCAN's and HSE06's highest frequency was typically 2 or 3% off, more if soft. Our DFT code gives the force constants, or VASP the forces on displaced atoms, from which our own scripts take them. The scripts impose the crystal's symmetry and the acoustic sum rule, and find the modes."}, "notes": ["Our DFT code calculated the vibrations at Γ by perturbation theory in B3LYP, for the relaxed crystal. The force constants come from a coarser k-mesh than usual, and are corrected by the change that r²SCAN shows between the two."], "structure": {"cell": {"a": 7.077, "c": 7.234}, "sites": [["Na", "2a", 0, 0, 0], ["Na", "4d", 0, 0.5, 0.1002], ["P", "2b", 0, 0, 0.5], ["S", "8e", 0.1488, 0.1881, 0.3369]], "relaxed_in": "B3LYP", "starting_structure": "a measured one from the Crystallography Open Database"}, "values": {"lowest_optical_vibration_at_Γ_in_cm⁻¹": 20, "highest_vibration_at_Γ_without_the_longitudinal_shift_in_cm⁻¹": 550}, "notes_on_the_results": {"notes": ["Optical vibrations at Γ in cm⁻¹, each with the element that has the largest share of its kinetic energy: 20 (×2, 65% Na), 59 (×2, 77% Na), 64 (99% Na), 67 (82% Na), 85 (×2, 73% S), 91 (56% S), 95 (×2, 54% S), 110 (×2, 67% S), 121 (100% S), 127 (67% S), 129 (×2, 95% Na), 139 (88% Na), 144 (×2, 84% Na), 146 (65% Na), 147 (85% Na), 154 (83% Na), 180 (×2, 72% Na), 181 (×2, 77% Na), 199 (100% S), 204 (98% S), 220 (100% S), 223 (97% S), 265 (88% S), 266 (84% S), 277 (×2, 84% S), 278 (×2, 87% S), 402 (100% S), 403 (100% S), 518 (64% P), 520 (×2, 64% P), 548 (66% P), 550 (×2, 66% P). In a polar crystal these are the transverse frequencies.", "Each element's frequency in cm⁻¹, if one of its atoms moved in every primitive cell, all in step, with the other atoms held, as a root mean square over sites and directions: Na 128, P 443 and S 258. The root mean square of all the frequencies at Γ, with the three acoustic ones as zero, is 253 cm⁻¹."]}, "run_times": {"this_calculation": ["Our DFT code, B3LYP DFPT Γ-point phonons with their ground state (16 atoms, 3×3×3 k-mesh): 10 min on 32 vCPUs (AMD EPYC).", "Our DFT code, r²SCAN DFPT Γ-point phonons with their ground state, 2 runs (16 atoms): 25 s (3×3×3 k-mesh) and 75 s (48 k-points) on 16 vCPUs (Intel Xeon).", "Together these used 5.9 vCPU-hours."]}}